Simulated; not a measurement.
{"formula": "YZr2Pb", "space_group": "Cmcm", "property": "electric field gradients and quadrupole couplings", "method": {"name": "r²SCAN", "program": "dft", "known_error": "In our tests on 74 crystals, 83 quadrupole couplings of various elements lay typically 10% from the measured ones, and within 25% four times in five, though small ones can be far off."}, "notes": ["The gradients are for atoms at rest. Vzz is the tensor's principal value of largest size. A coupling is the size of eQVzz/h, for the isotope's tabulated quadrupole moment Q (Stone, IAEA, INDC(NDS)-0833, 2021). A site's number counts its element's sites in the structure's order.", "Spin–orbit coupling is left out, which can move the gradients at and beside Pb. In our tests it moved some heavy elements' by next to nothing, and Bi's in Bi₂Se₃ by over half.", "We haven't compared a gradient at Pb with measurement, so the known error doesn't cover it."], "caution": "Some of these results are doubtful; see the notes after them.", "values": {"sites": {"Y": {"Vzz_1e21_V_per_m2": -2.7, "asymmetry": 0.02}, "Zr1": {"Vzz_1e21_V_per_m2": -3.13, "asymmetry": 0.24, "Vzz_axis": "along b", "isotope": "91Zr", "quadrupole_coupling_size_MHz": 13.3, "highest_NQR_line_MHz": 3.94}, "Zr2": {"Vzz_1e21_V_per_m2": -1.94, "asymmetry": 0.31, "Vzz_axis": "along b", "isotope": "91Zr", "quadrupole_coupling_size_MHz": 8.25, "highest_NQR_line_MHz": 2.43}, "Pb": {"Vzz_1e21_V_per_m2": -1.19, "asymmetry": 0.79}}}, "structure": {"cell": {"a": 4.41, "b": 21.51, "c": 4.427}, "sites": [["Y", "4c", 0, 0.1893, 0.25], ["Zr", "4c", 0, 0.5516, 0.25], ["Zr", "4c", 0, 0.9468, 0.25], ["Pb", "4c", 0, 0.3382, 0.25]], "relaxed_in": "r²SCAN", "starting_structure": "a guess, made by putting other elements into another crystal's structure, and relaxing or resizing it with learned potentials"}, "ground_state": {"method": "r²SCAN", "program": "dft", "energy_above_hull_meV_per_atom": 0, "magnetic_order": "none"}, "notes_on_the_results": {"notes": ["At Y and Pb, a coarser mesh of k-points may change the gradient by up to a quarter, or by 0.04 × 10²¹ V/m² where it is small."]}, "run_times": {"this_property": ["r²SCAN single point with electric field gradients, 2 runs (8 atoms): 17 s (900 k-points) and 42 s (1,980 k-points) on 16 vCPUs (Intel Xeon)."]}}